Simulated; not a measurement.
{"formula": "CuZnPtO4", "space_group": "Imma", "property": "electronic permittivity and Born charges", "method": {"name": "HSE06 perturbation theory, with the ions held, on the structure from r²SCAN, in its magnetic order and averaged over that order's domains", "program": "dft", "known_error": "In our tests of HSE06 on 15 magnetic insulators, beside four in which it gave no value or didn't finish, the electronic permittivity was typically 6% from the measured one, and no crystal's mean error was much over 10%, except in two compounds of Eu, whose values were 20 and 51% too high."}, "notes": ["The indices and the reflectance, at normal incidence, hold well below the gap and above the vibrations, and the polarisability is by Clausius and Mossotti's relation. A single permittivity is a mean over directions, and the single index and the reflectance follow from the mean electronic permittivity. The principal indices are listed lowest first, and the birefringence is their spread.", "Tensors have x along a and y in the plane of a and b, and a Born tensor is that of the atom at its site's listed position, with a row for each direction of the field. An element's sites are numbered in the structure's order.", "The structure's stability wasn't tested in HSE06.", "The values leave out spin–orbit coupling.", "The remaining notes are on the crystal's structure and ground state.", "r²SCAN binds monovalent Cu in oxides too weakly against divalent Cu and the metal, by about 0.1 eV for each Cu atom in our test against measurement. So it makes Cu₂O unstable against CuO and Cu, though the real one is stable.", "r²SCAN can choose the wrong magnetic order, or give one to a crystal that really has none."], "caution": "Some of these results are doubtful; see the notes after them.", "structure": {"cell": {"a": 5.692, "b": 6.057, "c": 9.016}, "sites": [["Cu", "4c", 0.25, 0.25, 0.25], ["Zn", "4e", 0, 0.25, 0.6607], ["Pt", "4a", 0, 0, 0], ["O", "8h", 0, 0.0294, 0.2235], ["O", "8i", 0.2333, 0.25, 0.9818]], "relaxed_in": "r²SCAN", "starting_structure": "a calculated one from the Alexandria database"}, "values": {"electronic_permittivity": 5.06, "refractive_index": 2.25, "principal_refractive_indices": [2.127, 2.197, 2.412], "birefringence": 0.284, "reflectance_below_the_gap": 0.148, "electronic_polarisability_Å3_per_formula_unit": 10.7, "electronic_permittivity_tensor": [[4.53, 0, 0], [0, 5.82, 0], [0, 0, 4.83]], "born_charges_e": [{"site": "Cu", "mean": 2.0, "tensor": [[2.34, 0, 0.72], [0, 2.04, 0], [0.98, 0, 1.63]]}, {"site": "Zn", "mean": 2.41, "tensor": [[2.66, 0, 0], [0, 2.09, 0], [0, 0, 2.48]]}, {"site": "Pt", "mean": 2.89, "tensor": [[1.57, 0, 0], [0, 4.22, -0.22], [0, -0.12, 2.87]]}, {"site": "O1", "mean": -1.78, "tensor": [[-1.38, 0, 0], [0, -1.65, -0.05], [0, -0.07, -2.31]]}, {"site": "O2", "mean": -1.87, "tensor": [[-1.91, 0, 0.39], [0, -2.53, 0], [0.37, 0, -1.18]]}]}, "ground_state": {"method": "r²SCAN", "program": "dft", "energy_above_hull_meV_per_atom": 2, "magnetic_order": "antiferromagnetic"}, "notes_on_the_results": {"notes": ["Where the gap without exact exchange is narrow or closed, as it is here, HSE06's electronic permittivity can be far off.", "The remaining notes are on the crystal's structure and ground state.", "Without a U, the gap in r²SCAN of a compound with moments on an open d shell can be several times too narrow."]}, "run_times": {"this_property": ["HSE06 single point (28 atoms, 30 k-points, spin-polarised): 3.5 min on 16 vCPUs (Intel Xeon).", "HSE06 DFPT permittivity and Born charges with their ground state (28 atoms, 30 k-points, further k-points of its own for the field's response, spin-polarised): 9.6 min on 32 vCPUs (AMD EPYC).", "Together these used 6.1 vCPU-hours."]}}